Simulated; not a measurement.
{"formula": "BaAl2Ge2O8", "space_group": "C2/c", "property": "relaxed structure and formation energy", "method": {"name": "r²SCAN", "program": "dft", "known_error": "On oxides and halides in our tests, it missed measured formation enthalpies by 0.07 eV per atom and volumes by 1% on average. Its competing phases and elements may have used one too. Put on one zero, their energies agreed within 0.13 meV per atom in nine of ten, but about one magnetic run in fifty ended in another state."}, "notes": ["A learned potential took the relaxation's first steps, and DFT finished it. No distortion of lower symmetry was looked for, except any that an order of spins or orbitals brings, so the crystal may be unstable against one.", "The hull is built from a list of measured and predicted phases of these elements, in the same method. Most of those were relaxed by a learned potential and then loosely by DFT, which in a few left the potential's cell as it was.", "A label such as Al1 counts that element's sites, in the structure's order.", "The formation energy is relative to bcc Ba, fcc Al, diamond Ge and O₂ molecules.", "A real form can lie above another if it is made at high pressure or temperature. DFT can also misrank two forms, as r²SCAN puts rutile above anatase, and hcp Co above bcc.", "The gap in r²SCAN is typically 20 to 30% too narrow, by our tests."], "caution": "Some of these results are doubtful; see the notes after them.", "values": {"formation_energy_eV_per_atom": -2.683, "energy_above_hull_meV_per_atom": 8, "cohesive_energy_eV_per_atom": 5.74, "band_gap_eV": 4.76, "gap_is_direct": true, "least_direct_gap_eV": 4.76, "density_g_per_cm3": 3.89, "volume_Å3_per_atom": 15.24, "magnetic_order": "none", "dimensions_of_bonding": 3, "is_polar": false, "nearest_neighbours_Å": {"Ge–O": 1.73, "Al–O": 1.74, "Ba–O": 2.63}, "neighbours": {"Ba": "9 O at 2.63 to 3.20 Å [1 more O at 3.67 Å]", "Al1 and Al2": "4 O at 1.74 to 1.76 Å [AlO₄ tetrahedron, angles 98 to 117°]", "Ge1 and Ge2": "4 O at 1.73 to 1.76 Å [GeO₄ tetrahedron, angles 100 to 116°]", "O1, O2, O3, O6 and O7": "1 Ge at 1.74 to 1.75 Å, 1 Al at 1.74 to 1.76 Å (Ge–O–Al 130 to 145°) and 1 Ba at 2.63 to 2.92 Å", "O4 and O5": "1 Al at 1.74 to 1.75 Å, 1 Ge at 1.73 to 1.74 Å (Al–O–Ge 126 to 127°) and 1 Ba at 3.19 to 3.20 Å", "O8": "1 Ge at 1.76 Å, 1 Al at 1.76 Å (Ge–O–Al 137°) and 2 Ba at 2.84 and 2.85 Å"}, "shortest_distances_of_other_pairs_Å": {"Al–Ge": 3.1, "Ba–Ge": 3.66, "Ba–Al": 3.67}, "lowest_mixture_of_other_formulas": [{"formula": "BaGe4O9", "space_group": "P321", "share_of_atoms": 0.493, "formation_energy_eV_per_atom": -2.097, "structure_is_from": "the Materials Project"}, {"formula": "Ba3Al10GeO20", "space_group": "C2/m", "share_of_atoms": 0.444, "formation_energy_eV_per_atom": -3.212, "structure_is_by_analogy": true}, {"formula": "Ba7Al64O103", "space_group": "P-62m", "share_of_atoms": 0.063, "formation_energy_eV_per_atom": -3.324, "structure_is_from": "the Materials Project"}], "energy_above_that_mixture_meV_per_atom": -13}, "measured": ["Measured at an unlisted temperature: a = 13.604 Å, b = 13.371 Å, c = 8.799 Å and β = 100.98° (Calleri and Gazzoni, Acta Crystallographica B 33, 3275, 1977; COD 2106270). The relaxed volume is 0.9% larger. In the measured cell, the relaxed fractional coordinates put every atom within 0.02 Å of its measured place.", "Measured: volume 15.11 Å³/atom (diffraction)."], "structure": {"cell": {"a": 13.64, "b": 13.405, "c": 8.829, "beta": 100.95}, "sites": [["Ba", "8f", 0.1843, 0.2497, 0.2112], ["Al", "8f", 0.0769, 0.1308, 0.5255], ["Al", "8f", 0.1367, 0.4305, 0.8914], ["Ge", "8f", 0.0769, 0.3677, 0.5228], ["Ge", "8f", 0.1389, 0.0693, 0.8946], ["O", "8f", 0.0518, 0.3742, 0.9916], ["O", "8f", 0.0524, 0.1238, 0.9919], ["O", "8f", 0.1053, 0.2489, 0.4606], ["O", "8f", 0.1226, 0.4408, 0.3889], ["O", "8f", 0.1267, 0.059, 0.3921], ["O", "8f", 0.142, 0.1192, 0.7142], ["O", "8f", 0.1425, 0.3809, 0.7107], ["O", "8f", 0.249, 0.3826, 0.9987]], "relaxed_in": "r²SCAN", "before_relaxation": {"source": "a measured one from the Crystallography Open Database", "space_group": "C2/c", "cell": {"a": 13.604, "b": 13.371, "c": 8.799, "beta": 100.98}, "sites": [["Ba", "8f", 0.1837, 0.2496, 0.2113], ["Al", "8f", 0.0768, 0.1306, 0.5254], ["Al", "8f", 0.1357, 0.4309, 0.8902], ["Ge", "8f", 0.0767, 0.3676, 0.5225], ["Ge", "8f", 0.1393, 0.0689, 0.894], ["O", "8f", 0.052, 0.3745, 0.99], ["O", "8f", 0.0529, 0.1237, 0.9905], ["O", "8f", 0.1039, 0.2491, 0.4605], ["O", "8f", 0.123, 0.44, 0.3893], ["O", "8f", 0.1273, 0.0592, 0.3931], ["O", "8f", 0.1419, 0.118, 0.7135], ["O", "8f", 0.1425, 0.3815, 0.71], ["O", "8f", 0.2486, 0.3828, 0.9979]]}}, "notes_on_the_results": {"notes": ["Through its 9 O, Ba shares edges with 1 Ba, 3 Al and 3 Ge, and corners with 3 Al and 3 Ge. Through its 4 O, Al1 shares an edge with 1 Ba, and corners with 2 Ba and 4 Ge. Through its 4 O, Al2 shares edges with 2 Ba, and corners with 1 Ba and 4 Ge. Through its 4 O, Ge1 shares an edge with 1 Ba, and corners with 2 Ba and 4 Al. Through its 4 O, Ge2 shares edges with 2 Ba, and corners with 1 Ba and 4 Al.", "The crystal lies 8 meV per atom above another structure of this formula, one built by analogy with a form of BaAl₂Si₂O₈, in space group P2_1/c. That structure has a formation energy of −2.691 eV per atom and 15.3 Å³ per atom, and is listed with 52 atoms in its primitive cell. On its own mesh of k-points, that structure's gap is 4.8 eV in r²SCAN.", "The relaxed crystal is itself among the listed phases, one from the Materials Project, and the Materials Project or the COD lists a sample in its space group.", "No moments survive from a start with parallel spins.", "The band gap is direct, at Γ. The valence bands are as high at the zone-boundary point k = (0, 1, 0), to within 0.01 eV. Here k is in the reciprocal axes of the conventional cell."]}, "run_times": {"relaxation_and_ground_state": ["The learned potential PET-MAD, first guess at the structure, which DFT may not use (52 atoms): 19 s on 4 vCPUs (AMD EPYC).", "r²SCAN single point, 2 runs (52 atoms): 16 s (12 k-points, spin-polarised) and 19 s (54 k-points) on 16 vCPUs (AMD EPYC).", "r²SCAN relaxation (52 atoms, 12 k-points, 5 steps): 18 s on 16 vCPUs (AMD EPYC).", "r²SCAN single point with band energies, 2 runs (52 atoms, 12 k-points): 18 s (bands at 21 k-points) and 37 s (bands at 59 k-points) on 16 vCPUs (AMD EPYC).", "Together these used 30 vCPU-minutes."]}}